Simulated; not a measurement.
{"formula": "C12H12Br3N2Sb", "space_group": "P-1", "property": "Mössbauer parameters", "of": {"nucleus": "121Sb"}, "method": {"name": "r²SCAN+rVV10", "program": "dft", "known_error": "In our tests its isomer shifts missed 16 measured ones by 0.5 mm/s on average, and its quadrupole couplings missed 83 measured ones of various elements, three of them Sb's, by 10% in the median."}, "notes": ["The parameters are for atoms at rest. Velocities are for the γ ray of 37.13 keV. The coupling is eQVzz, for the ground level's tabulated quadrupole moment Q of −543 mb (Stone, IAEA, INDC(NDS)-0833, 2021).", "The isomer shift is against InSb, from the density at the nucleus by a straight line that is fitted to the measured shifts of 16 sites. In our tests that line put InSb itself at +0.47 mm/s, and not at zero. How well it ranks similar crystals hasn't been tested.", "Spin–orbit coupling is left out, which can move the gradients at and beside Sb. In our tests it moved some heavy elements' by next to nothing, and Bi's in Bi₂Se₃ by over half.", "Where the asymmetry is near 1, the signs and Vzz's axis say little.", "The remaining notes are on the crystal's structure and ground state.", "The gap in r²SCAN+rVV10 is typically 20 to 30% too narrow, by our tests."], "values": {"sites": {"Sb": {"isomer_shift_mm_per_s": -8.9, "quadrupole_coupling_mm_per_s": -5.27, "Vzz_1e21_V_per_m2": 12.0, "asymmetry": 0.93, "Vzz_axis": "towards a neighbouring N"}}}, "structure": {"cell": {"a": 8.821, "b": 9.443, "c": 10.372, "alpha": 68.94, "beta": 70.04, "gamma": 79.62}, "sites": [["N", "2i", 0.1111, 0.1257, 0.2132], ["N", "2i", 0.2481, 0.243, 0.7341], ["H", "2i", 0.0328, 0.6894, 0.8691], ["H", "2i", 0.1014, 0.4294, 0.6594], ["H", "2i", 0.149, 0.5018, 0.1026], ["H", "2i", 0.2652, 0.9538, 0.2973], ["H", "2i", 0.2889, 0.6183, 0.6212], ["H", "2i", 0.2915, 0.491, 0.3693], ["H", "2i", 0.4062, 0.0694, 0.8105], ["H", "2i", 0.4134, 0.5498, 0.1039], ["H", "2i", 0.392, 0.7562, 0.2226], ["H", "2i", 0.4351, 0.3349, 0.3998], ["H", "2i", 0.4603, 0.1287, 0.2729], ["H", "2i", 0.4412, 0.6055, 0.8678], ["C", "2i", 0.0785, 0.2759, 0.1601], ["C", "2i", 0.18, 0.3809, 0.1444], ["C", "2i", 0.2148, 0.3932, 0.6847], ["C", "2i", 0.2463, 0.0758, 0.2515], ["C", "2i", 0.3213, 0.33, 0.1845], ["C", "2i", 0.3203, 0.4976, 0.663], ["C", "2i", 0.3536, 0.1737, 0.2382], ["C", "2i", 0.3865, 0.1919, 0.7673], ["C", "2i", 0.4149, 0.4475, 0.3253], ["C", "2i", 0.4342, 0.436, 0.1758], ["C", "2i", 0.4669, 0.4459, 0.693], ["C", "2i", 0.4977, 0.2891, 0.7485], ["Sb", "2i", 0.0655, 0.051, 0.7736], ["Br", "2i", 0.0252, 0.7514, 0.4424], ["Br", "2i", 0.203, 0.8176, 0.021], ["Br", "2i", 0.2965, 0.9269, 0.6016]], "relaxed_in": "r²SCAN+rVV10", "starting_structure": "a measured one from the Crystallography Open Database"}, "ground_state": {"method": "r²SCAN+rVV10", "program": "dft", "energy_above_hull_meV_per_atom": 186, "magnetic_order": "none"}, "notes_on_the_results": {"notes": ["By Löwdin's projections, Sb's valence shell holds 1.93 s and 2.07 p electrons, of which the p orbital along the axis of Vzz holds 0.62 electrons, and the two across it 0.73 each on average. These counts move charge from anions to cations, so they compare only between sites with like neighbours, and to about 0.03 electron. In our tests an imbalance of under 0.2 electron followed the gradient poorly. In a few test crystals an s electron was worth about −19 mm/s of shift, and a p electron +1."]}, "run_times": {"this_property": ["r²SCAN+rVV10 single point with electric field gradients (60 atoms, 60 k-points): 35 s on 16 vCPUs (AMD EPYC).", "r²SCAN+rVV10 single point (60 atoms, 60 k-points): 61 s on 16 vCPUs (AMD EPYC).", "Together these used 26 vCPU-minutes."]}}